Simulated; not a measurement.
{"formula": "La14CSb8O7", "space_group": "P4bm", "property": "orbital make-up of the electronic states", "method": {"name": "r²SCAN+rVV10, with Löwdin's projections of the states", "program": "our DFT code", "known_error": "In our tests on 61 crystals, our DFT code and VASP agreed within 0.05 eV on a centre and 1 point on a share nine times in ten, but another choice of orbitals often changes a share by 10 to 60% of itself, and typically moves a centre by 0.1 eV, or by 0.3 for an early metal's d and 0.7 for a metal's p."}, "notes": ["Our DFT code projects the states on free atoms' orbitals, made orthogonal by Löwdin's method, and our own script averages over energy, so counts and shares are approximate.", "A shell's centre is the mean energy of the middle 80% of its filled states, over all its element's atoms, and its marks are the means around their 10% and 90% points. Its count includes its share of the bonds, so a formally empty shell has one too.", "What a shell has below the lowest energy that is counted, as in the 2s bands of N, O and F, is left out, so its count can be short.", "Energies are from the Fermi level, and states are counted down to −12 eV, or −17 for Sb 5s. A shell may have gaps between its marks, so its centre is a mean and needn't be a level. Weight in a distant band can pull a mark far out, and the centre too.", "Densities of states are of both spins, and are converged to about 5%, except beside narrow peaks and in dips. Those at the Fermi level are averaged over about 0.1 eV, so beside a steep edge they take in its tail.", "The rest of the states lies in shells that aren't named, such as most elements' outer s, or in no orbital, as between the atoms. Most metals' empty p shells aren't projected on, so their neighbours' counts and shares take in part of that weight.", "The d shell of La is wide enough to take in part of the neighbours' states, so its weight in the filled states and at the Fermi level can be too high.", "The f shell of La is empty in the free atom, so its count is mixed in from other states, and its weight in the filled states and at the Fermi level depends much on the projection.", "These states are calculated without spin–orbit coupling, which would split Sb 5p."], "values": {"filled_shells": {"La 5d": {"electrons_per_atom": 1.6, "centre_eV": -3.02, "lower_mark_eV": -7.0, "upper_mark_eV": -1.1}, "La 4f": {"electrons_per_atom": 0.2, "centre_eV": -2.59, "lower_mark_eV": -5.1, "upper_mark_eV": -0.7}, "C 2p": {"electrons_per_atom": 3.0, "centre_eV": -1.11, "lower_mark_eV": -2.1, "upper_mark_eV": -0.4}, "Sb 5s": {"electrons_per_atom": 1.5, "centre_eV": -8.73, "lower_mark_eV": -9.0, "upper_mark_eV": -8.3}, "Sb 5p": {"electrons_per_atom": 3.9, "centre_eV": -1.84, "lower_mark_eV": -2.8, "upper_mark_eV": -1.1}, "O 2p": {"electrons_per_atom": 4.7, "centre_eV": -4.54, "lower_mark_eV": -5.1, "upper_mark_eV": -3.7}}, "states_at_the_fermi_level_per_eV_per_atom": 0.12, "mean_states_per_eV_per_atom_in_ranges_from_the_fermi_level": {"−1.5 to 0 eV": 0.38, "−0.3 to 0 eV": 0.11, "0 to 0.3 eV": 0.053, "0 to 1.5 eV": 0.34}, "shares_at_the_fermi_level_percent": {"La 5d": 43, "C 2p": 22, "Sb 5p": 20, "La 4f": 9, "O 2p": 2, "the rest": 4}, "states_at_the_fermi_level_per_eV_per_atom_of_its_element": {"La 5d": 0.11, "La 4f": 0.022, "C 2p": 0.77, "Sb 5s": 0.001, "Sb 5p": 0.086, "O 2p": 0.01}}, "structure": {"cell": {"a": 13.171, "c": 9.477}, "sites": [["La", "2a", 0, 0, 0], ["La", "2b", 0.5, 0, 0.0243], ["La", "4c", 0.1094, 0.6094, 0.6859], ["La", "4c", 0.2509, 0.7509, 0.0142], ["La", "8d", 0.0091, 0.7508, 0.3445], ["La", "8d", 0.115, 0.154, 0.6783], ["C", "2a", 0, 0, 0.7494], ["Sb", "2a", 0, 0, 0.373], ["Sb", "2b", 0.5, 0, 0.3846], ["Sb", "4c", 0.2588, 0.7588, 0.3718], ["Sb", "8d", 0.0013, 0.7491, 0.9862], ["O", "2b", 0.5, 0, 0.7887], ["O", "4c", 0.236, 0.736, 0.7738], ["O", "8d", 0.0289, 0.7593, 0.588]], "relaxed_in": "r²SCAN+rVV10", "starting_structure": "a calculated one from the Materials Project"}, "ground_state": {"method": "r²SCAN+rVV10", "program": "our DFT code", "energy_above_hull_meV_per_atom": 17, "magnetic_order": "none"}, "notes_on_the_results": {"notes": ["Within 1.5 eV of the Fermi level the density of states, per eV and atom and averaged over about 0.1 eV, is highest (1.26) at the lower end of that range. Within 1.5 eV of the Fermi level it is lowest (0.045) at +0.15 eV."]}, "run_times": {"this_property": ["Our DFT code, r²SCAN+rVV10 single point with density of states (60 atoms, 36 k-points, 175-point k-mesh for the density of states): 17 min on 16 vCPUs (AMD EPYC)."]}}